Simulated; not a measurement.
{"formula": "LaMg6Cu2", "space_group": "P4/mmm", "property": "plasma frequency and Fermi velocity", "method": {"name": "r²SCAN", "program": "The DFT code and BoltzTraP2 26.3.1", "known_error": "In our tests on 28 metals, its plasma frequencies missed the measured ones by 13% in the median and were mostly too high, most of all in the magnets Fe and FeSn, at 1.7 and 2.6 times the measured."}, "notes": ["BoltzTraP2 interpolated the bands from 1672 irreducible k-points. The sums over the Fermi surface are at 300 K, without spin–orbit coupling. The plasma frequency is Drude's, unscreened. All electrons are taken to have one mean free path λ, which isn't calculated. Correlations that make electrons heavier are left out."], "values": {"plasma_frequency_eV": 5.52, "rms_fermi_velocity_1e5_m_per_s": 7.01, "resistivity_times_mean_free_path_1e-16_ohm_m2": 12.0, "lowest_plasma_frequency_eV": 4.63, "highest_plasma_frequency_eV": 5.92, "resistivity_times_mean_free_path_along_best_axis_1e-16_ohm_m2": 10.6, "resistivity_times_mean_free_path_along_worst_axis_1e-16_ohm_m2": 16.3}, "structure": {"cell": {"a": 4.331, "c": 10.455}, "sites": [["La", "1a", 0, 0, 0], ["Mg", "1b", 0, 0, 0.5], ["Mg", "1d", 0.5, 0.5, 0.5], ["Mg", "4i", 0, 0.5, 0.2743], ["Cu", "2h", 0.5, 0.5, 0.1165]], "relaxed_in": "r²SCAN", "starting_structure": "a calculated one from the Alexandria database"}, "ground_state": {"method": "r²SCAN", "program": "dft", "energy_above_hull_meV_per_atom": 46, "magnetic_order": "none"}, "notes_on_the_results": {"notes": ["The plasma frequency is 5.92 eV in the ab plane and 4.63 along c, with a root mean square of 5.52. On their own k-mesh, these sums have 0.52 states per eV and atom at the Fermi level.", "The resistivity times λ is 10.6 × 10⁻¹⁶ Ω m² in the ab plane and 16.3 along c, with a harmonic mean of 12.0."]}, "run_times": {"this_property": ["r²SCAN single point with band energies (9 atoms, 256 k-points, bands at 50 k-points): 18 s on 4 vCPUs (AMD EPYC).", "r²SCAN single point with band energies, 8 runs (9 atoms, 256 k-points): from 9 s (bands at 115 k-points) to 31 s (bands at 1,672 k-points) on 16 vCPUs (AMD EPYC), summing to 1.9 min.", "BoltzTraP2, band interpolation and Boltzmann transport, 5 runs (9 atoms, 8 bands): from 11 s (50 irreducible k-points) to 33 s (1,672 irreducible k-points) on 4 vCPUs (AMD EPYC), summing to 85 s.", "Together these used 38 vCPU-minutes."]}}